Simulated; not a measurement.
{"formula": "Y4RhIr", "space_group": "C2/c", "property": "electric field gradients and quadrupole couplings", "method": {"name": "r²SCAN", "program": "dft", "known_error": "These runs use the DFT code's usual PAW data, as the ground state did."}, "notes": ["The gradients are for atoms at rest. Vzz is the tensor's principal value of largest size. A coupling is the size of eQVzz/h, for the isotope's tabulated quadrupole moment Q (Stone, IAEA, INDC(NDS)-0833, 2021). A site's number counts its element's sites in the structure's order.", "Spin–orbit coupling is left out, which can move the gradients at and beside Ir. In our tests it moved some heavy elements' by next to nothing, and Bi's in Bi₂Se₃ by over half.", "The gradients are those of the magnetic state, whose order, uneven filling of the orbitals or slight distortion can give a site a gradient or an asymmetry that the structure's symmetry forbids. Where it makes a site's atoms differ, the largest is given. An NQR line leaves out the hyperfine field of that order, which would split it."], "caution": "Some of these results are doubtful; see the notes after them.", "structure": {"cell": {"a": 8.955, "b": 13.175, "c": 6.3, "beta": 125.45}, "sites": [["Y", "8f", 0.1354, 0.181, 0.1052], ["Y", "8f", 0.1955, 0.4378, 0.2644], ["Rh", "4e", 0, 0.9986, 0.25], ["Ir", "4e", 0, 0.6355, 0.25]], "relaxed_in": "r²SCAN", "starting_structure": "a calculated one from the Alexandria database"}, "values": {"sites": {"Y1": {"Vzz_1e21_V_per_m2": 3.38, "asymmetry": 0.58}, "Y2": {"Vzz_1e21_V_per_m2": 6.35, "asymmetry": 0.87}, "Rh": {"Vzz_1e21_V_per_m2": 10.3, "asymmetry": 0.62}, "Ir": {"Vzz_1e21_V_per_m2": 18.9, "asymmetry": 0.69, "Vzz_axis": "at 30° to its shortest bond (to Y)", "isotope": "191Ir", "quadrupole_coupling_size_MHz": 372, "highest_NQR_line_MHz": 200}}}, "ground_state": {"method": "r²SCAN", "program": "dft", "energy_above_hull_meV_per_atom": 45, "magnetic_order": "ferromagnetic", "kind_of_order_is_decided_in_this_method": false}, "notes_on_the_results": {"notes": ["By Löwdin's projections in the DFT code, Ir's d orbitals hold 8.15 electrons, and dxy + dx²−y² − (dxz + dyz)/2 − dz² is +0.01, with z along the axis of Vzz. These counts move charge from anions to cations, so they compare only between sites with like neighbours, and to about 0.03 electron. A positive imbalance makes Vzz more positive, but uneven p orbitals, which aren't counted, often outweigh it.", "The gradient at Ir is less sure than the known error says.", "At Y1, Y2 and Rh, a coarser mesh of k-points may change the gradient by up to a quarter, or by 0.04 × 10²¹ V/m² where it is small.", "Where the asymmetry is near 1, Vzz's sign and axis say little.", "The remaining notes are on the crystal's structure and ground state.", "The magnetic order is undecided, since the lowest states are too close to rank with confidence. DFT often gives a metal weak moments that the real one lacks, so this one's may not be real."]}, "run_times": {"this_property": ["r²SCAN single point with electric field gradients (12 atoms, 640 k-points, spin-polarised): 4.8 min on 16 vCPUs (Intel Xeon).", "r²SCAN single point with electric field gradients on a coarser k-mesh as a check (12 atoms, 320 k-points, spin-polarised): 1.8 min on 16 vCPUs (Intel Xeon).", "r²SCAN single point (12 atoms, 320 k-points, spin-polarised): 82 s on 16 vCPUs (Intel Xeon).", "Together these used 2.1 vCPU-hours."]}}